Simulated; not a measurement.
{"formula": "TiO2", "space_group": "P4_2/mnm", "property": "the elastic constants, and the bulk, shear and Young's moduli", "method": {"name": "small strains, starting from the crystal as relaxed in PBE+D3", "program": "our DFT code", "run_in": "PBE+D3", "as_run": ["Our DFT code strained the relaxed crystal, in PBE+D3."], "in_general": "The cell is strained slightly along each independent direction, its atoms are relaxed, and the elastic constants are read from the stresses, in the ground state's own method and magnetic order. The moduli are Hill's means for a dense polycrystal at 0 K. They say how a perfect crystal gives at first, and nothing of when it yields or breaks. Our DFT code, VASP or ABINIT gives the forces and stresses, and our own scripts fit the constants to them. Outside our DFT code they also relax the atoms, and they correct VASP's stress for its cutoff."}, "notes": ["Our DFT code strained the relaxed crystal, in PBE+D3."], "caution": "Some of these results are doubtful; see the notes after them.", "structure": {"cell": {"a": 4.608, "c": 2.954}, "sites": [["Ti", "2a", 0, 0, 0], ["O", "4f", 0.3044, 0.3044, 0]], "relaxed_in": "PBE+D3", "starting_structure": "a measured one from the Crystallography Open Database"}, "values": {"bulk_modulus_in_GPa": 220, "shear_modulus_in_GPa": 109, "Young's_modulus_in_GPa": 281}, "notes_on_the_results": {"notes": ["Elastic constants in GPa (atoms relaxed under strains of about 1%, x along a and y in the plane of a and b): C₁₁ = 268, C₁₂ = 191, C₁₃ = 155, C₃₃ = 484, C₄₄ = 118, C₆₆ = 226.", "A polycrystal, by Hill's mean: bulk modulus 220 GPa, shear modulus 109 GPa, Young's modulus 281 GPa, Poisson's ratio 0.29. The crystal is so anisotropic that the mean is only a rough guide, since Reuss's and Voigt's bounds put the shear modulus between 90.9 and 127 GPa."]}, "run_times": {"this_calculation": ["Our DFT code, PBE+D3 relaxation in a fixed cell for the elastic constants, 5 runs (6 atoms, 300 k-points): from 4 s (3 steps) to 33 s (4 steps) on 4 vCPUs (Intel Xeon), summing to 1.7 min."]}}